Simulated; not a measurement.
{"formula": "Na3Sc3SnSe8", "space_group": "R-3m", "property": "orbital make-up of the electronic states", "method": {"name": "r²SCAN+rVV10, with Löwdin's projections of the states", "program": "our DFT code", "known_error": "In our tests on 61 crystals, our DFT code and VASP agreed within 0.05 eV on a centre and 1 point on a share nine times in ten, but another choice of orbitals often changes a share by 10 to 60% of itself, and typically moves a centre by 0.1 eV, or by 0.3 for an early metal's d and 0.7 for a metal's p."}, "notes": ["Our DFT code projects the states on free atoms' orbitals, made orthogonal by Löwdin's method, and our own script averages over energy, so counts and shares are approximate.", "A shell's centre is the mean energy of the middle 80% of its filled states, over all its element's atoms, and its marks are the means around their 10% and 90% points. Its count includes its share of the bonds, so a formally empty shell has one too.", "Energies are from the valence-band top, and states are counted down to −17 eV. A shell may have gaps between its marks, so its centre is a mean and needn't be a level. Weight in a distant band can pull a mark far out, and the centre too.", "The shares of the highest filled and the lowest empty state are means over any states that are degenerate with them. Those within 0.3 eV can differ, since a flatter band nearby can outweigh that state.", "The rest of the states lies in shells that aren't named, such as most elements' outer s, or in no orbital, as between the atoms. Most metals' empty p shells aren't projected on, so their neighbours' counts and shares take in part of that weight.", "The d shell of Sc is wide enough to take in part of the neighbours' states, so its weight in the filled states can be too high.", "These states are calculated without spin–orbit coupling, which would split Se 4p and Sn 5p, and could mix or swap the make-up of the band edges.", "The remaining notes are on the crystal's structure and ground state.", "The ground state's two gaps alone don't show whether spin–orbit coupling has inverted the bands.", "With spin–orbit coupling a gap in r²SCAN+rVV10 is usually too narrow, unless the bands are inverted, so it needn't be nearer the real one than the gap without."], "caution": "The crystal's structure or ground state is in some doubt; see the notes after the results.", "values": {"filled_shells": {"Sc 3d": {"electrons_per_atom": 1.6, "centre_eV": null, "lower_mark_eV": null, "upper_mark_eV": -1.1}, "Sn 5s": {"electrons_per_atom": 1.2, "centre_eV": -7.45, "lower_mark_eV": -13.1, "upper_mark_eV": -6.4}, "Sn 5p": {"electrons_per_atom": 2.1, "centre_eV": null, "lower_mark_eV": null, "upper_mark_eV": -2.0}, "Se 4p": {"electrons_per_atom": 4.8, "centre_eV": -2.0, "lower_mark_eV": -3.6, "upper_mark_eV": -0.7}}, "shares_within_0.3_eV_of_the_valence_band_top_percent": {"Se 4p": 95, "Sc 3d": 3, "Sn 5p": 1, "the rest": 2}, "shares_within_0.3_eV_of_the_conduction_band_bottom_percent": {"Se 4p": 34, "Sn 5s": 31, "Sc 3d": 31, "Sn 5p": 1, "the rest": 4}, "shares_of_the_highest_filled_state_percent": {"Se 4p": 98, "Sn 5p": 1, "the rest": 1}, "shares_of_the_lowest_empty_state_percent": {"Sn 5s": 34, "Se 4p": 30, "Sc 3d": 30, "the rest": 6}}, "structure": {"cell": {"a": 7.78, "c": 20.686}, "sites": [["Na", "9d", 0.5, 0, 0.5], ["Sc", "9e", 0.5, 0, 0], ["Sn", "3a", 0, 0, 0], ["Se", "6c", 0, 0, 0.2601], ["Se", "18h", 0.1664, 0.8336, 0.5925]], "relaxed_in": "r²SCAN+rVV10", "starting_structure": "a calculated one from the Alexandria database"}, "ground_state": {"method": "r²SCAN+rVV10", "program": "our DFT code", "energy_above_hull_meV_per_atom": 18, "magnetic_order": "none"}, "notes_on_the_results": {"notes": ["Part of Sc 3d lies far down, among the s bands, which pull its lower mark down to −8.3 eV, and can pull its centre too, which comes out at −2.31 eV, so neither is given as a value.", "Part of Sn 5p lies far down, among the s bands, which pull its lower mark down to −12.3 eV, and can pull its centre too, which comes out at −5.23 eV, so neither is given as a value.", "The remaining notes are on the crystal's structure and ground state.", "In r²SCAN+rVV10, a gap as narrow as this crystal's is often half the real one, or less."]}, "run_times": {"this_property": ["Our DFT code, r²SCAN+rVV10 single point with density of states (15 atoms, 5×5×5 k-mesh, 9×9×9 k-mesh for the density of states): 31 s on 16 vCPUs (Intel Xeon)."]}}